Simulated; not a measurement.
{"formula": "Mn2Fe4Ge2C", "space_group": "Fmmm", "property": "magnetic ground state among collinear orders", "method": {"name": "r²SCAN", "program": "dft", "known_error": "On metals of V to Ni other than oxides and halides in our tests, it told rightly whether a magnet has a net moment or is an antiferromagnet in 82 of 96, made strong magnets' net moments 14% too large on average, and gave moments to 13 of 22 that have no magnetic order. Its competing phases and elements may have used any of our builds. Put on one zero, their energies agreed within 0.13 meV per atom in nine of ten, but about one magnetic run in fifty ended in another state."}, "notes": ["The moments are spins alone, and a site's is that within a sphere whose radius is about 0.4 of its atom's shortest bond.", "A label such as Fe2 counts that element's sites, in the structure's order.", "r²SCAN puts the magnetic metals Cr, Fe and Co too low in energy beside many of their compounds, so one that has been made can seem unstable, most of all where that element is among its competing phases.", "Plain r²SCAN's moments in the antiferromagnetic metals that we tested were about right where the measured ones are large, but 1 to 2 μB too high where those are about 2 μB or less. Plain r²SCAN also gives moments, small or large, to many metals that have no magnetic order."], "caution": "Some of these results are doubtful; see the notes after them.", "values": {"magnetic_order": "antiferromagnetic", "kind_of_order_is_decided_in_this_method": true, "net_moment_μB_per_formula_unit": 0.0, "site_moments_μB": {"Mn": [2.78, -2.78], "Fe2": [2.36, -2.36], "Fe1": [2.58, -2.58], "C": [0.09, -0.09]}, "list_of_orders": [{"order": "the ground state's order (spins opposed in none of the Fe–Fe pairs at 2.44 Å, none of the Fe–Mn pairs at 2.67 Å, all of the Fe–Fe pairs at 2.75 Å and half of the Fe–Mn pairs at 2.77 Å)", "energy_meV_per_magnetic_atom": -2.1}, {"order": "parallel spins", "energy_meV_per_magnetic_atom": 0}, {"order": "Fe opposed to Mn (spins opposed in none of the Fe–Fe pairs at 2.44 Å, all of the Fe–Mn pairs at 2.67 Å, none of the Fe–Fe pairs at 2.75 Å and all of the Fe–Mn pairs at 2.77 Å)", "energy_meV_per_magnetic_atom": 8.6}, {"order": "spins opposed in all of the Fe–Fe pairs at 2.44 Å, half of the Fe–Mn pairs at 2.67 Å, all of the Fe–Fe pairs at 2.75 Å and half of the Fe–Mn pairs at 2.77 Å", "energy_meV_per_magnetic_atom": 126}]}, "structure": {"cell": {"a": 6.829, "b": 7.786, "c": 8.187}, "sites": [["Mn", "8i", 0, 0, 0.2389], ["Fe", "8g", 0.2897, 0, 0], ["Fe", "8h", 0, 0.2473, 0], ["Ge", "8f", 0.25, 0.25, 0.25], ["C", "4a", 0, 0, 0]], "relaxed_in": "r²SCAN", "starting_structure": "a calculated one from the Alexandria database"}, "ground_state": {"method": "r²SCAN", "program": "dft", "energy_above_hull_meV_per_atom": 135}, "notes_on_the_results": {"notes": ["By their coarse meshes of k-points, the list's energies can be several meV off.", "The crystal's relaxation began in space group I4/mmm with 9 atoms in the primitive cell, and didn't keep that symmetry.", "Spins are parallel out to 2.74 Å, and opposed in all of the Fe1–Fe2 pairs at 2.76 Å and in all of the Fe1–Mn pairs at 2.78 Å.", "This is the lowest state found from 31 collinear starts. The list's distances and energies, per Mn or Fe atom, are from rougher runs with fewer k-points, on the structure relaxed from parallel spins. With the two compared states relaxed and with the full k-points, this state lies 21 meV per Mn or Fe atom below parallel spins. The list leaves out further states, from +10.8 up.", "This order ends lower than in the list, after a relaxation that strains the crystal by up to 7.2% and shifts atoms by up to 0.18 Å."]}}